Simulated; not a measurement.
{"formula": "Gd3AlVS7", "space_group": "P6_3", "property": "magnetic ground state among collinear orders", "method": {"name": "r²SCAN", "program": "dft", "known_error": "On insulators without a U in our tests, it told rightly whether a magnet has a net moment or is an antiferromagnet in 124 of 135, missed measured ordered moments by 0.4 μB on average, and gave an order to 9 of 22 that really have none. Its competing phases and elements may have used one too. Put on one zero, their energies agreed within 0.13 meV per atom in nine of ten, but about one magnetic run in fifty ended in another state."}, "notes": ["The moments are spins alone, and a site's is that within a sphere whose radius is about 0.4 of its atom's shortest bond."], "caution": "Some of these results are doubtful; see the notes after them.", "structure": {"cell": {"a": 9.707, "c": 6.17}, "sites": [["Gd", "6c", 0.1535, 0.3782, 0], ["Al", "2b", "1/3", "2/3", 0.4246], ["V", "2a", 0, 0, 0.3363], ["S", "2b", "1/3", "2/3", 0.786], ["S", "6c", 0.1006, 0.2347, 0.5891], ["S", "6c", 0.0925, 0.5707, 0.273]], "relaxed_in": "r²SCAN", "starting_structure": "a calculated one from the Materials Project"}, "values": {"magnetic_order": "antiferromagnetic", "kind_of_order_is_decided_in_this_method": false, "net_moment_μB_per_formula_unit": 0.0, "site_moments_μB": {"Gd": [6.97, -6.97], "V": [2.17, -2.17]}, "list_of_orders": [{"order": "the ground state's order (spins opposed in all of the V–V pairs at 3.11 Å, 2/3 of the Gd–Gd pairs at 4.22 Å, 1/3 at 4.46 Å, all at 5.59 Å and 2/3 of the Gd–V pairs at 3.35 Å)", "energy_meV_per_magnetic_atom": -45}, {"order": "spins opposed in all of the V–V pairs at 3.11 Å, 2/3 of the Gd–Gd pairs at 4.22 Å, 2/3 at 4.46 Å, 1/3 at 5.59 Å and 2/3 of the Gd–V pairs at 3.35 Å", "energy_meV_per_magnetic_atom": -44}, {"order": "spins opposed in all of the V–V pairs at 3.11 Å, 2/3 of the Gd–Gd pairs at 4.22 Å, 1/3 at 4.46 Å, 2/3 at 5.59 Å and half of the Gd–V pairs at 3.35 Å", "energy_meV_per_magnetic_atom": -44}, {"order": "Gd opposed to V (spins opposed in none of the V–V pairs at 3.11 Å, none of the Gd–Gd pairs at 4.22 Å, none at 4.46 Å, none at 5.59 Å and all of the Gd–V pairs at 3.35 Å)", "energy_meV_per_magnetic_atom": -5.6}, {"order": "parallel spins", "energy_meV_per_magnetic_atom": 0}]}, "ground_state": {"method": "r²SCAN", "program": "dft", "energy_above_hull_meV_per_atom": 0}, "notes_on_the_results": {"notes": ["By their coarse meshes of k-points, the list's energies can be several meV off.", "The magnetic order is undecided, since the lowest states are too close to rank with confidence. One of them has a net moment of 7.0 μB per formula unit, and the values are for another. V spins are opposed in all of the V–V pairs at 3.09 Å. Gd spins are opposed in 2/3 of the Gd–Gd pairs at 4.24 Å and in 1/3 at 4.44 Å.", "This is the lowest state found from 32 collinear starts. The list's distances and energies, per Gd or V atom, are from rougher runs with fewer k-points, on the structure relaxed from parallel spins. With the two compared states relaxed and with the full k-points, this state lies 46 meV per Gd or V atom below parallel spins. The list leaves out further states, from −44 up.", "Without a U, the gap in r²SCAN of a compound with moments on an open d shell can be several times too narrow."]}}